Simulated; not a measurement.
{"formula": "C18H20Cl6N2Si2", "space_group": "P-1", "property": "band gap", "method": {"name": "HSE06, without phonons or spin–orbit coupling, but for the values that name the coupling", "program": "dft", "known_error": "In our tests on crystals of molecules or rare-gas atoms, HSE06's gap was 2 to 4.6 eV narrower than our G₀W₀'s and 3.8 narrower than one measured band gap, though 0.3 above one edge of absorption."}, "notes": ["Coordinates of k are in the reciprocal axes of the conventional cell."], "values": {"band_gap_eV": 4.12, "gap_type": "indirect, but nearly direct", "valence_top_at": "zone-boundary point k = (0, 0.5, 0)", "conduction_bottom_at": "zone-boundary point k = (0.5, 0.5, 0)", "least_direct_gap_eV": 4.14, "least_direct_gap_at": "zone-boundary point k = (0.5, 0.5, 0)", "band_gap_with_spin_orbit_eV": 4.12}, "structure": {"cell": {"a": 7.775, "b": 8.193, "c": 10.504, "alpha": 75.67, "beta": 79.47, "gamma": 62.57}, "sites": [["N", "2i", 0.1335, 0.3718, 0.1516], ["H", "2i", 0.0023, 0.3581, 0.6336], ["H", "2i", 0.0507, 0.923, 0.1906], ["H", "2i", 0.0719, 0.2999, 0.7958], ["H", "2i", 0.082, 0.1039, 0.0703], ["H", "2i", 0.1569, 0.9996, 0.6172], ["H", "2i", 0.2082, 0.4787, 0.9561], ["H", "2i", 0.249, 0.972, 0.1908], ["H", "2i", 0.2504, 0.2365, 0.6629], ["H", "2i", 0.3315, 0.4742, 0.5038], ["H", "2i", 0.3461, 0.7776, 0.4655], ["Si", "2i", 0.3584, 0.3021, 0.1994], ["C", "2i", 0.0126, 0.6588, 0.7532], ["C", "2i", 0.0264, 0.8274, 0.7372], ["C", "2i", 0.0883, 0.465, 0.0217], ["C", "2i", 0.0946, 0.0356, 0.1739], ["C", "2i", 0.1115, 0.3457, 0.6928], ["C", "2i", 0.1251, 0.5273, 0.6726], ["C", "2i", 0.1489, 0.8673, 0.6331], ["C", "2i", 0.246, 0.5726, 0.5692], ["C", "2i", 0.2551, 0.7425, 0.5481], ["Cl", "2i", 0.365, 0.1637, 0.3887], ["Cl", "2i", 0.42, 0.5222, 0.1864], ["Cl", "2i", 0.4271, 0.8737, 0.9125]], "relaxed_in": "r²SCAN+rVV10", "starting_structure": "a measured one from the Crystallography Open Database"}, "ground_state": {"method": "r²SCAN+rVV10", "program": "dft", "energy_above_hull_meV_per_atom": 148, "band_gap_eV": 3.27, "magnetic_order": "none"}, "notes_on_the_results": {"notes": ["Spin–orbit coupling doesn't change the gap in r²SCAN on this structure, and so is taken not to change HSE06's.", "The remaining notes are on the crystal's structure and ground state.", "Its volume ends 8% smaller than in the measured structure from which it began. The calculation leaves out thermal and zero-point expansion."]}, "run_times": {"this_property": ["HSE06 single point with band energies (48 atoms, 12 k-points, bands at 6 k-points): 20 s on 16 vCPUs (AMD EPYC).", "r²SCAN single point, 2 runs (48 atoms): 7 s (18 k-points) and 17 s (80 k-points) on 16 vCPUs (AMD EPYC).", "r²SCAN single point with band energies, 2 runs (48 atoms, 18 k-points): 19 s (bands at 45 k-points) and 20 s (bands at 87 k-points) on 16 vCPUs (AMD EPYC).", "r²SCAN+SOC single point with band energies (48 atoms, 18 k-points, with a search for the band edges over many further k-points): 21 s on 16 vCPUs (AMD EPYC).", "Together these used 28 vCPU-minutes.", "Of these, the runs added for a study of the band edges with spin–orbit coupling (methods run: r²SCAN, r²SCAN+SOC) used 22 vCPU-minutes.", "A calculation may also rest on runs that weren't added for it."]}}